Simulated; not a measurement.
{"formula": "Cu2CdGeSeS3", "space_group": "Cm", "property": "point defect", "of": {"defect": "F on S's site", "site": ["S", "2a", 0.8914, 0, 0.7488]}, "method": {"name": "HSE06 supercell at one k-point, with the atoms held where r²SCAN left them after a search in PBEsol, and corrected for its size", "program": "VASP 6.6.1, with our DFT code for the band gap and the permittivities, and pydefect 0.10.1 for the correction"}, "notes": ["Charges from +1 to −1 were calculated, in a supercell of 48 atoms whose images lie 10.3 Å apart. There, at one mean-value k-point, away from Γ, VASP relaxed twelve defect structures with PBEsol, and then, with r²SCAN, the best at each charge that the defect held. A relaxation stops, often at its first step in the second functional, once it is predicted to gain under 4 meV more in the first or 8 meV in the second, and that gain is counted. One that runs out of steps may have up to 50 meV left. The size correction (after Kumagai and Oba) uses a static permittivity of 11.4 to 11.7 by axis. Of two sites it is on the one that is lowest at a charge of +1, by 0.07 eV in PBEsol. Its other charges were started only there, and on another site its levels may differ.", "Only the nearest neighbours are listed, so longer bonds may be left out.", "The remaining notes are on the crystal's structure and ground state.", "r²SCAN puts Cu's and Ag's filled d levels too high, so such a compound's gap is typically 0.6 to 1.1 eV too narrow, and can close."], "values": {"host_band_gap_eV": 1.41, "stable_charges": [1, -1], "transition_levels": [{"charges": "+1/-1", "above_valence_band_eV": 1.0, "below_conduction_band_eV": 0.41}]}, "structure": {"cell": {"a": 7.872, "b": 7.862, "c": 6.581, "beta": 126.17}, "sites": [["Cu", "4b", 0, 0.2353, 0], ["Cd", "2a", 0.4909, 0, 0.4775], ["Ge", "2a", 0.9838, 0, 0.4829], ["Se", "2a", 0.3571, 0, 0.762], ["S", "2a", 0.8914, 0, 0.7488], ["S", "4b", 0.3561, 0.2743, 0.2184]], "relaxed_in": "r²SCAN", "starting_structure": "a calculated one from the Open Quantum Materials Database"}, "ground_state": {"method": "r²SCAN", "program": "our DFT code", "energy_above_hull_meV_per_atom": 14, "magnetic_order": "none"}, "notes_on_the_results": {"notes": ["VASP then ran HSE06 on two of the defect's structures and on the perfect cell, with the atoms held. Those are the states that were stable in r²SCAN or might become so, and the hybrid hasn't tested any other charge. The valence-band top is the perfect cell's highest level, moved by r²SCAN's step from its k-point to the true top, and the gap of 1.4 eV is HSE06's by our DFT code.", "As the Fermi level rises through the gap, the defect's charge goes from +1 to −1. (+1/−1) lies 1.00 eV above the valence-band top and 0.41 eV below the conduction-band bottom. It takes more than one electron at once (negative U), and there the charge 0 lies 0.40 eV higher by a hydrogen-like estimate.", "Counting from the valence-band top, the study from r²SCAN's energies, in the same gap, has (+1/−1) at 0.88 eV.", "At a charge of +1, it has 1 Ge at 1.84 Å and 1 Cd at 2.41 Å, where S had 1 Ge at 2.26 Å, 2 Cu at 2.28 Å and 1 Cd at 2.55 Å (of which 2 Cu are now 3.41 to 3.47 Å away), and lies 0.8 Å off the site. At a charge of −1, it has 2 Cu at 2.16 Å and 1 Cd at 2.28 Å, where S had 1 Ge at 2.26 Å, 2 Cu at 2.28 Å and 1 Cd at 2.55 Å (of which 1 Ge is now 2.88 Å away), and lies 0.8 Å off the site."], "on_the_method": {"known_error": "Twenty donors' levels were 0.13 eV from measured ones on average, but the eight deeper than 0.1 eV were 0.3 off and the worst 1.2."}}, "run_times": {"this_property": ["Our DFT code, r²SCAN single point (8 atoms, 60 k-points): 10 s on 4 vCPUs (Intel Xeon 6975P-C).", "Our DFT code, HSE06 single point with band energies (8 atoms, 100 k-points, bands at 2 k-points): 41 s on 16 vCPUs (AMD EPYC).", "Our DFT code, r²SCAN single point with band energies (8 atoms, 128 k-points, bands at 4 k-points): 9 s on 4 vCPUs (AMD EPYC).", "Our DFT code, r²SCAN DFPT Γ-point phonons, permittivity and Born charges with their ground state (8 atoms, 245 k-points, further k-points of its own for the field's response): 5.5 min on 4 vCPUs (AMD EPYC 9R45).", "pydefect, finite-size charge corrections, 16 runs: 2 to 3 s each on 4 vCPUs (AMD EPYC), summing to 35 s.", "Its runs, timed or not, include those on the perfect crystal, and the semilocal search for the defect's structures."]}}